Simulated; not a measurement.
{"formula": "Mn4NiAuN2", "space_group": "P-6m2", "property": "Mössbauer parameters", "of": {"nucleus": "197Au"}, "method": {"name": "r²SCAN", "program": "dft", "known_error": "Those of linear gold(I) were 11 to 38% too small, and those of square-planar gold(III) up to 1.9 mm/s off, most of all where the measured one is near zero. These runs use the DFT code's usual PAW data, as the ground state did."}, "notes": ["The hyperfine field rests on the calculated magnetic order, leaves out its orbital and dipolar parts, which can be as large, and isn't given as a value. It has hardly been tested at this nucleus, and may be several times off.", "Spin–orbit coupling is left out, which can move the gradients at and beside Au. In our tests it moved some heavy elements' by next to nothing, and Bi's in Bi₂Se₃ by over half.", "The gradients are those of the magnetic state, whose order, uneven filling of the orbitals or slight distortion can give a site a gradient or an asymmetry that the structure's symmetry forbids.", "The remaining notes are on the crystal's structure and ground state.", "r²SCAN can give a metal moments that are too large, or that the real one lacks, and can choose the wrong order.", "r²SCAN's large moments on Mn made several metals' volumes over 5% too large in our tests."], "caution": "The crystal's structure or ground state is in some doubt; see the notes after the results.", "values": {"sites": {"Au": {"isomer_shift_mm_per_s": null, "quadrupole_splitting_mm_per_s": 0.62, "Vzz_1e21_V_per_m2": 5.29, "asymmetry": 0.79, "Vzz_axis": "at right angles to c (towards a neighbouring Au)", "contact_hyperfine_field_T": null}}}, "structure": {"cell": {"a": 2.907, "c": 12.966}, "sites": [["Mn", "2g", 0, 0, 0.3267], ["Mn", "2h", "1/3", "2/3", 0.1462], ["Ni", "1a", 0, 0, 0], ["Au", "1d", "1/3", "2/3", 0.5], ["N", "2i", "2/3", "1/3", 0.2397]], "relaxed_in": "r²SCAN", "starting_structure": "a calculated one from the Open Quantum Materials Database"}, "ground_state": {"method": "r²SCAN", "program": "dft", "energy_above_hull_meV_per_atom": 97, "magnetic_order": "antiferromagnetic"}, "notes_on_the_results": {"notes": ["The parameters are for atoms at rest. Velocities are for the γ ray of 77.3 keV. The splitting has the sign of eQVzz, for the ground level's tabulated quadrupole moment Q of +547 mb (Stone, IAEA, INDC(NDS)-0833, 2021).", "At Au the isomer shift comes out as +1.70 mm/s.", "At Au, a coarser mesh of k-points changes the quadrupole splitting by 0.07 mm/s.", "At Au the calculation gives a contact hyperfine field of size 124.1 T.", "By Löwdin's projections in the DFT code, Au's d orbitals hold 9.70 electrons, and dxy + dx²−y² − (dxz + dyz)/2 − dz² is −0.01, with z along the axis of Vzz. These counts move charge from anions to cations, so they compare only between sites with like neighbours, and to about 0.03 electron. A positive imbalance makes Vzz more positive, but uneven p orbitals, which aren't counted, often outweigh it.", "The isomer shift is against a source in Pt, from the density at the nucleus by a straight line that is fitted to the measured shifts of 12 sites. It misses those by nearly a fifth of their range, so the shift isn't given as a value.", "The remaining notes are on the crystal's structure and ground state.", "In its magnetic order, a distortion shifts atoms by up to 0.06 Å, which is averaged out in the structure that is given."]}, "run_times": {"this_property": ["r²SCAN single point with electric field gradients (16 atoms, 1,008 k-points, spin-polarised): 82 s on 16 vCPUs (Intel Xeon).", "r²SCAN single point with electric field gradients on a coarser k-mesh as a check (16 atoms, 468 k-points, spin-polarised): 92 s on 16 vCPUs (Intel Xeon).", "r²SCAN single point (16 atoms, 468 k-points, spin-polarised): 37 s on 16 vCPUs (AMD EPYC).", "Together these used 56 vCPU-minutes."]}}